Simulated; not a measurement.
{"fragment": "Sc(Me-amd)Cp2", "formula": "ScC14H19N2", "covered_by": "H*, 14 in the cell, or 6.9 a nm²", "abbreviations": {"Me-amd": "N,N'-dimethylacetamidinate, C4H9N2", "Cp": "cyclopentadienyl, C5H5"}, "face": "Al₃Sc(111)", "about": "Part of a network of reactions for the thermal atomic layer deposition of Al3Sc on itself. The slab was cut from the crystal at rev-vdW-DF2's lattice (a = 4.094 Å), and is 7.3 Å thick, with its lowest 50% of atoms held and Al and Sc outermost. In rev-vdW-DF2 it had the lowest surface energy of 9 endings of 5 low-index faces that aren't polar, each in its smallest cell, at chemical potentials midway between those of the film's equilibria with its two neighbouring solids. In rev-vdW-DF2's tests of this slab with Cl, CO and an adatom, a finer k-mesh than the energies' moved an energy of adsorption by up to 0.03 eV (2.3%), a wider cell (where the site was the same) by 0.04 eV (2.8%), and more held layers by 0.11 eV (7.6%), where the percentages are of those energies' mean size.", "method": "Plane-wave PAW DFT in our DFT code. rev-vdW-DF2 made the structures and vibrations, from starts that learned potentials proposed, and r²SCAN+rVV10, optB88-vdW and RPBE are single points on those structures. optB88-vdW is close kin to rev-vdW-DF2, so their agreement shows little. RPBE has no dispersion, so it binds large fragments too weakly, to the slab and to each other. A star marks what is adsorbed. Energies are electronic, with no zero-point energy unless they say so. PET-MAD ran with D3 dispersion. The slab is Al84Sc28, with its lowest 56 atoms held, in a cell of 2.03 nm² by 27.5 Å, with a dipole correction. Its k-mesh is 2×2 shifted for structures and 2×2 shifted for energies, which are extrapolated from a Gaussian smearing of 0.2 eV. Each energy had a search for lower electronic states. rev-vdW-DF2's also tested for a magnet, and the other methods have spin only where it found one. In a bond or a structure the slab's atoms are marked (s) and the layer's (l), and z is from the slab's highest atom under the layer alone. Atoms count as bonded within 1.22 times the sum of their covalent radii plus 0.1 Å, and hollows of different stacking aren't told apart. Wavenumbers are with the slab held still, so by the reduced mass the stretch of a bond to one of its atoms is too low, by up to about half where that atom is much the lighter. The layer is held still too, so the stretch of a heavy atom's bond to one of its light atoms can be several times too low. The layer's copies are spectators, and whatever the equation names is added to them. Every structure has that same count, which stay whole on the slab but are arranged anew, and its energy is taken against the layer alone, as its own search arranged it, which needn't be the lowest way. What is added can squeeze the spectators into the rest of a small cell, which can cost more than on a wide face at this coverage. Only a metal atom that is added, bare or in a complex, may bond to spectators, and not if one of its ligands is their like. Any other bond to one counts as another species, and so as another step. Whether such a layer would form, or last at a process's temperature, isn't tested here.", "the_layer_alone_in_rev-vdW-DF2": {"copies_by_their_bonds": {"H to 2 Al and 1 Sc": 14}}, "known_errors": ["Against 9 binding energies of H, O and small molecules on Ru, Rh and Ir, derived from measurements, the mean absolute error was 0.33 eV (29% of the mean size) in rev-vdW-DF2, 0.49 (43%) in r²SCAN+rVV10, 0.33 (29%) in optB88-vdW and 0.29 (25%) in RPBE. In rev-vdW-DF2, all of them were too strong. RPBE's error is mostly that of NH₃ and two alkanes, which it binds too weakly or not at all. In rev-vdW-DF2, 7 differences between them of over 0.2 eV (0.61 on average) were 25% off, and 100% had the right sign. So rev-vdW-DF2 missed our pass mark (0.2 eV and 25%, with differences under 50% off and 85% right in sign). Trends between faces are barely tested. No measured case had a halogen, a precursor or a large ligand, or was on Mo or a compound.", "In all 26 whole reactions that were checked against tabulated enthalpies (of metal halides, carbonyls and RuO₄), all four methods put the way from the gaseous precursor to the film too far uphill, by a mean 1.6 to 1.9 eV a molecule (47% to 57% of the mean size). Their spread doesn't show this error, and how it's shared among the steps is unknown.", "That check is of clean faces. Among spectators only two values were checked, water's binding among O on Ru and CO's barrier to burning among O on Rh (with 0.44 of a layer, against the measured 0.5), and the mean absolute error was 0.18 eV (20% of the mean size) in rev-vdW-DF2, 0.33 (37%) in r²SCAN+rVV10, 0.18 (21%) in optB88-vdW and 0.27 (30%) in RPBE. These are too few for a pass.", "A lower arrangement may exist. A fragment that is no step's reactant has seldom had such a start.", "Of 161 random states and tops on covered faces, a search twice as long from another seed found one lower by over 0.1 eV for 29 (18%), by 1.12 eV at most, and only a higher one for 25. It found one for 1 of the 2 that had none.", "In 14 random cases with no spin in the narrower cells, VASP's r²SCAN+rVV10 gave the saddles' heights over their two ends within 0.008 eV of this program's on average (1.0% of their mean size), and 0.04 eV at worst."], "search": "The learned potential PET-MAD relaxed 56 starts, and then 32 changes to the lowest. The starts brought the free molecule down onto the layer or into a hole in it, or took its poses from the clean face, so a lower form may lie behind a barrier. One more had DFT's state on the clean face, held while the spectators settled. Another learned potential relaxed the lowest again. DFT relaxed 7 of the proposed structures.", "reaction": "Sc(Me-amd)Cp2(g) → Sc(Me-amd)Cp2*", "its_energy_eV": {"covered": {"rev-vdW-DF2": -0.92, "r²SCAN+rVV10": -0.93, "optB88-vdW": -1.1, "RPBE": 0.34, "range": "1.44 eV, 175% of their mean size (0.18 eV without RPBE)", "signs": "differ, but only by RPBE's"}, "clean": {"rev-vdW-DF2": -1.25, "r²SCAN+rVV10": -1.29, "optB88-vdW": -1.32, "RPBE": 0.13}}, "rise_from_the_clean_face_eV": {"rev-vdW-DF2": 0.33, "r²SCAN+rVV10": 0.36, "optB88-vdW": 0.22, "RPBE": 0.2, "range": "0.16 eV, 58% of their mean size (0.14 eV without RPBE)", "signs": "agree"}, "in_rev-vdW-DF2": {"bonded": "C to 1 Sc", "bonded_on_the_clean_face": "C to 1 Sc (×5)", "bonds_to_the_slab_Å": {"C23–Sc(s)": [2.68]}, "own_bonds_Å": {"Sc1–N6": 2.18, "C2–N6": 1.44, "Sc1–C7": 2.59, "N6–C7": 1.34, "C7–C8": 1.5, "Sc1–N12": 2.17, "C7–N12": 1.34, "N12–C13": 1.44, "Sc1–C17": 2.56, "Sc1–C19": 2.57, "C17–C19": 1.43, "Sc1–C21": 2.52, "C19–C21": 1.41, "Sc1–C23": 2.48, "C21–C23": 1.43, "Sc1–C25": 2.49, "C17–C25": 1.41, "C23–C25": 1.43, "Sc1–C27": 2.49, "Sc1–C29": 2.49, "C27–C29": 1.42, "Sc1–C31": 2.49, "C29–C31": 1.42, "Sc1–C33": 2.5, "C31–C33": 1.42, "Sc1–C35": 2.49, "C27–C35": 1.42, "C33–C35": 1.42}, "bader_charge_e": -0.07, "bader_charges_e": {"Sc1": 1.79, "C2": 0.37, "N6": -1.21, "C7": 0.99, "C8": -0.01, "N12": -1.21, "C13": 0.37, "C17": -0.14, "C19": -0.13, "C21": -0.15, "C23": -0.25, "C25": -0.14, "C27": -0.13, "C29": -0.13, "C31": -0.16, "C33": -0.14, "C35": -0.16}, "work_function_eV": {"the_layer_alone": 4.2, "with_it": 3.85}, "wavenumbers_cm-1": "14 23 32 39 41 44 58 65 79 80 85 107 109 127 131 148 188 213 215 234 234 261 268 272 291 328 358 390 541 555 569 598 606 612 615 761 769 769 770 780 786 808 831 832 834 834 869 871 875 886 946 993 1000 1001 1005 1007 1046 1049 1050 1052 1057 1074 1085 1110 1121 1124 1135 1203 1235 1249 1334 1348 1353 1355 1364 1376 1395 1412 1415 1420 1429 1430 1431 1434 1440 1444 1447 1463 1510 2861 2872 2898 2915 2925 2970 2974 2989 2992 3040 3112 3117 3118 3121 3128 3136 3140 3143 3151", "to_the_nearest_spectators_Å": ["H3–H(l) 2.71", "C23–H(l) 2.77", "C23–H(l) 2.79"], "structure_Å": "Sc1 0.00 0.00 5.09; C2 1.47 -3.02 4.29; H3 1.50 -3.52 3.30; H4 1.36 -3.80 5.06; H5 2.45 -2.55 4.43; N6 0.45 -2.00 4.36; C7 -0.85 -2.26 4.15; C8 -1.39 -3.62 3.80; H9 -2.09 -3.55 2.95; H10 -0.59 -4.33 3.53; H11 -1.95 -4.04 4.65; N12 -1.64 -1.20 4.33; C13 -3.08 -1.30 4.21; H14 -3.53 -0.31 4.37; H15 -3.52 -1.99 4.96; H16 -3.40 -1.65 3.21; C17 1.65 1.71 4.15; H18 2.57 1.94 4.69; C19 0.41 2.41 4.28; H20 0.23 3.26 4.92; C21 -0.52 1.81 3.41; H22 -1.56 2.09 3.29; C23 0.14 0.74 2.73; H24 -0.37 -0.06 2.17; C25 1.48 0.68 3.20; H26 2.23 -0.05 2.90; C27 0.34 -1.11 7.29; H28 0.66 -2.15 7.31; C29 -1.00 -0.64 7.28; H30 -1.89 -1.26 7.28; C31 -0.97 0.78 7.25; H32 -1.84 1.43 7.23; C33 0.39 1.19 7.26; H34 0.75 2.21 7.25; C35 1.20 0.02 7.27; H36 2.29 0.00 7.28; Sc(s) 0.02 1.08 0.07; H(l) 0.21 -3.36 0.93; H(l) 1.28 2.48 0.89; H(l) -1.82 1.45 0.88"}, "run_times": ["a search for a fragment's layers with the learned potential PET-MAD (160 atoms): 3,886 s on 16 vCPUs (AMD EPYC).", "anneals by molecular dynamics, and relaxations with a learned potential, and not DFT (126 atoms): 134 s on one shared H100.", "relaxations with a learned potential, and not DFT, 2 runs (126 to 162 atoms): 1 to 2 s each on one shared H100.", "rev-vdW-DF2 relaxation of a slab in our DFT code, 12 runs (126 to 162 atoms): 63 to 1,442 s each on 16 vCPUs (AMD EPYC, Intel Xeon).", "rev-vdW-DF2 single point on a slab in our DFT code, with a search for lower electronic states, 4 runs (126 to 162 atoms): 46 to 339 s each on 16 vCPUs (AMD EPYC, Intel Xeon).", "a search for a fragment's poses with the learned potential PET-MAD (148 atoms): 2,035 s on 16 vCPUs (AMD EPYC).", "a search for a fragment's poses among spectators with the learned potential PET-MAD (162 atoms): 736 s on 16 vCPUs (AMD EPYC).", "a search for spectators' places around a held fragment with the learned potential PET-MAD (162 atoms): 226 s on 16 vCPUs (Intel Xeon).", "r²SCAN+rVV10 single point on a slab in our DFT code, with a search for lower electronic states, 2 runs (126 to 162 atoms): 152 to 381 s each on 16 vCPUs (AMD EPYC, Intel Xeon).", "optB88-vdW single point on a slab in our DFT code, with a search for lower electronic states, 2 runs (126 to 162 atoms): 50 to 78 s each on 16 vCPUs (AMD EPYC, Intel Xeon).", "RPBE single point on a slab in our DFT code, with a search for lower electronic states, 2 runs (126 to 162 atoms): 38 to 40 s each on 16 vCPUs (AMD EPYC, Intel Xeon).", "rev-vdW-DF2 force constants of an adsorbate by finite differences in our DFT code, 6 runs (162 atoms): 1,305 to 2,956 s each on 16 vCPUs (AMD EPYC, Intel Xeon)."]}